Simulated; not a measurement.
{"material": "amorphous SiO₂/largely crystalline HfO₂ with an oxide layer of 75% Li and 25% Y", "family": "dipole layers between amorphous silica and largely crystalline hafnia", "design": {"dopant": "Y", "codopant": "Li", "share": 75}, "added_cations_1e14_per_cm2": {"Li": 5.44, "Y": 1.81}, "method": "Learned potentials made this structure. NEP89 quenched the two films, and PET-MAD relaxed them, and then, with every mass set to 25 u, melted the middle of the stack at 5000 K, held it at 3200 K for 4.5 ps, cooled it to 1400 K in 9 ps and then to 100 K, and relaxed it. r²SCAN at 500 eV (PAW, Γ point, dipole correction) then relaxed it for up to 12 steps, towards 0.12 eV/Å. Atoms tagged 0 stayed where the potentials put them, and those tagged 2 moved as one body. The undoped stacks' and crystalline oxides' values were calculated beforehand in the DFT code, with the same PAW files. A threshold shift is the vacuum step of a blank, which is the same stack with a layer of HfO₂, less this stack's.", "check_against_measurements": "This method missed its check: for six elements, differences between mean shifts were 0.32 V off, where 0.25 was allowed and predicting no change gives 0.44. That supports a large change's direction, and not its size. The other quantities are unchecked. No measured shift was compared for Li. Measured with Y alone, in other stacks: −0.14 V for 0.1 nm of its oxide, and −0.22 V for 0.7 nm (Zheng et al., IEEE Transactions on Electron Devices, 2022).", "limits": "There is no silicon channel, gate metal or fixed charge, and the layer was put at the interface by hand. The potentials have no explicit long-range electrostatics. PET-MAD's energies favour large dipoles more than r²SCAN's do, so it probably exaggerates differences between layers. The slab's free faces can set its gap. The melt's height is fixed by an assumed volume for each oxide, which the added thickness mostly repeats.", "note": "This is one small glass. Its step scatters from glass to glass by 0.6 to 1.2 V, depending on the layer, so only the mean of many is a prediction. A state's shares are as the DFT code divides it among the atoms, and another division would give other shares.", "zero_of_the_shifts": "The blank only adds HfO₂ to HfO₂, which should shift nothing, yet its vacuum step lies 0.26 ± 0.05 V from that of the stack with no layer, for an unknown cause. So the zero of these shifts is unsure by about that much, and those from the blank were mostly more negative than the measured ones.", "threshold_shift_of_all_cells_V": {"mean": -0.751, "standard_error": 0.082, "cells": 127, "mean_from_the_stack_with_no_layer": -0.49}, "r2SCAN": {"vacuum_step_hafnia_less_silica_eV": -1.401, "slab_gap_eV": 3.685, "highest_filled_state_shares": {"O": 0.95, "Si": 0.03, "Hf": 0.01, "Li": 0.0, "Y": 0.0}, "lowest_empty_state_shares": {"O": 0.44, "Si": 0.0, "Hf": 0.55, "Li": 0.01, "Y": 0.0}, "threshold_shift_V": -0.207, "largest_force_left_eV_per_angstrom": 0.091, "dopants": {"Li": {"effective_coordination_number": 2.74, "oxygen_bond_angstrom": 1.95, "share_of_its_oxygens_on_Si": 0.69, "share_of_its_oxygens_on_Hf": 0.5}, "Y": {"effective_coordination_number": 4.62, "oxygen_bond_angstrom": 2.196, "share_of_its_oxygens_on_Si": 0.7, "share_of_its_oxygens_on_Hf": 0.5}}, "Si_O_Si_bridges": 40, "oxygens_on_one_Si": 17, "O_O_bonds": 0}, "structure_from_the_learned_potentials": {"cell_angstrom": [10.5, 10.5, 28.0], "elements": "O O O Si O Si O Si O O O Si Si O Si O Si O O Si O O O Si Si O O O Si Si O Si O Si O Si O Si O Si O O Si O Si O O O O Si O O O O O O O O O O Si O Si O Si O O O O O Si O Hf Hf O Hf O O O O O O Hf O Hf Hf O Hf O Hf O O O O O Hf Hf Hf O O Hf O Hf O O O O Hf Hf O O O Hf O O O Hf O O Hf O O O Hf O O O O O O Hf O Hf O O O Hf O O Hf O O Hf O O Li O Y Li O O O Li Li O Y Li Li", "tags": "11101001101000111110100100000011100101010110010010110101001111001000111022211212212212111122111211121212112121212212112221222121211121221212122111111111111111", "positions_angstrom": [[2.523, 5.987, 10.064], [4.583, 6.0, 13.255], [4.641, 0.77, 9.972], [3.048, 6.274, 8.535], [6.375, 8.319, 9.862], [3.704, 4.766, 6.07], [3.866, 1.414, 7.58], [5.74, 1.522, 11.179], [6.726, 5.223, 12.038], [5.513, 8.206, 5.455], [5.617, 3.164, 10.468], [8.765, 9.824, 6.388], [5.03, 0.634, 8.397], [2.208, 0.648, 5.631], [0.559, 9.52, 14.193], [6.019, 7.934, 12.386], [5.635, 7.157, 9.075], [0.207, 9.02, 12.666], [8.63, 1.664, 9.868], [8.962, 6.721, 6.579], [6.857, 5.864, 16.826], [8.94, 5.704, 7.859], [10.147, 10.12, 5.543], [1.79, 7.349, 10.916], [7.987, 1.631, 8.374], [7.657, 6.452, 5.608], [0.04, 3.918, 9.016], [5.44, 9.821, 7.506], [5.764, 9.775, 5.898], [8.961, 4.293, 8.655], [4.737, 1.618, 12.458], [6.773, 8.909, 11.325], [1.604, 0.82, 9.763], [3.611, 1.467, 5.98], [2.461, 5.691, 5.467], [7.402, 5.245, 15.325], [8.666, 0.412, 7.578], [8.681, 1.914, 11.496], [1.766, 6.825, 7.714], [1.091, 9.878, 9.318], [6.324, 6.992, 7.652], [7.996, 4.462, 9.949], [6.101, 6.412, 12.983], [6.371, 1.542, 8.447], [6.106, 6.777, 6.047], [2.282, 4.247, 12.265], [8.414, 3.063, 7.725], [5.112, 5.533, 5.644], [1.952, 8.633, 9.937], [1.471, 6.856, 6.105], [6.496, 10.482, 11.32], [10.128, 9.607, 10.014], [4.819, 0.511, 5.303], [2.723, 7.554, 12.2], [8.879, 8.308, 6.984], [5.597, 5.706, 9.829], [3.632, 4.993, 7.69], [3.628, 3.132, 5.657], [0.354, 6.705, 11.171], [3.659, 3.22, 14.37], [9.647, 9.554, 11.566], [6.56, 3.918, 14.974], [1.202, 9.896, 6.05], [1.726, 8.403, 5.57], [6.483, 4.534, 10.584], [1.096, 9.805, 7.654], [4.09, 7.516, 8.733], [7.354, 10.024, 5.571], [9.724, 3.041, 11.96], [2.313, 5.58, 14.607], [2.404, 4.135, 13.876], [10.402, 6.494, 5.837], [3.979, 9.295, 22.263], [9.236, 9.29, 22.275], [5.126, 0.542, 22.697], [5.306, 0.573, 17.385], [9.235, 3.999, 18.085], [0.2, 2.29, 20.878], [1.621, 7.673, 18.917], [5.452, 5.794, 20.878], [5.122, 4.045, 22.692], [4.038, 6.152, 17.736], [3.975, 5.791, 22.262], [7.982, 2.29, 20.692], [8.432, 0.506, 15.857], [1.317, 0.542, 21.16], [1.042, 3.368, 14.434], [2.624, 9.398, 18.59], [9.499, 2.149, 15.962], [8.088, 5.718, 18.527], [0.203, 9.292, 20.88], [7.977, 5.794, 20.691], [1.227, 0.492, 14.05], [1.642, 2.731, 16.874], [4.469, 2.306, 18.132], [1.312, 7.541, 21.156], [5.791, 2.225, 14.115], [2.551, 2.186, 18.523], [4.544, 9.098, 18.171], [2.686, 0.547, 22.636], [8.044, 9.186, 18.549], [10.379, 7.536, 22.69], [2.227, 5.808, 18.387], [5.122, 7.542, 22.693], [6.931, 1.898, 17.01], [3.06, 0.367, 17.226], [7.94, 0.542, 22.653], [3.141, 7.265, 14.149], [3.977, 2.291, 22.265], [6.648, 0.489, 19.113], [2.725, 5.788, 20.673], [9.098, 7.476, 18.086], [1.313, 4.04, 21.158], [2.731, 9.303, 20.675], [4.842, 1.081, 15.461], [5.457, 9.295, 20.883], [8.121, 2.268, 18.521], [7.051, 6.45, 14.299], [2.682, 4.043, 22.631], [9.234, 2.288, 22.275], [0.197, 5.789, 20.875], [6.7, 7.465, 18.998], [7.937, 7.542, 22.648], [6.567, 4.043, 21.174], [10.379, 4.039, 22.692], [4.524, 7.863, 15.481], [2.73, 2.29, 20.674], [9.028, 0.396, 18.049], [2.683, 7.544, 22.625], [6.917, 9.486, 16.889], [5.387, 7.49, 17.171], [8.999, 5.114, 15.522], [9.231, 5.788, 22.274], [9.727, 9.642, 15.144], [7.936, 4.041, 22.648], [7.986, 9.3, 20.692], [10.494, 3.866, 16.211], [10.383, 0.539, 22.695], [1.517, 0.506, 19.124], [6.572, 0.543, 21.177], [9.32, 0.557, 12.124], [5.456, 2.292, 20.884], [6.567, 7.543, 21.175], [1.763, 4.005, 19.114], [0.889, 5.605, 16.993], [0.656, 2.149, 8.948], [8.334, 8.638, 11.601], [2.615, 1.511, 15.301], [5.666, 3.675, 17.549], [1.605, 8.455, 14.846], [7.286, 0.976, 14.388], [7.164, 2.215, 12.005], [3.674, 5.386, 11.639], [0.049, 1.976, 13.466], [6.862, 4.021, 19.04], [0.478, 4.592, 11.096], [10.263, 7.084, 16.494], [3.033, 0.987, 10.928]]}, "structure_after_r2SCAN": {"cell_angstrom": [10.5, 10.5, 28.0], "elements": "O O O Si O Si O Si O O O Si Si O Si O Si O O Si O O O Si Si O O O Si Si O Si O Si O Si O Si O Si O O Si O Si O O O O Si O O O O O O O O O O Si O Si O Si O O O O O Si O Hf Hf O Hf O O O O O O Hf O Hf Hf O Hf O Hf O O O O O Hf Hf Hf O O Hf O Hf O O O O Hf Hf O O O Hf O O O Hf O O Hf O O O Hf O O O O O O Hf O Hf O O O Hf O O Hf O O Hf O O Li O Y Li O O O Li Li O Y Li Li", "tags": "11101001101000111110100100000011100101010110010010110101001111001000111022211212212212111122111211121212112121212212112221222121211121221212122111111111111111", "positions_angstrom": [[2.525, 5.95, 10.053], [4.555, 5.877, 13.206], [4.633, 0.742, 9.964], [3.048, 6.274, 8.535], [6.35, 8.223, 9.919], [3.704, 4.766, 6.07], [3.866, 1.414, 7.58], [5.72, 1.448, 11.184], [6.737, 5.19, 12.009], [5.513, 8.206, 5.455], [5.635, 3.103, 10.503], [8.765, 9.824, 6.388], [5.03, 0.634, 8.397], [2.208, 0.648, 5.631], [0.506, 9.345, 14.133], [6.045, 7.861, 12.476], [5.622, 7.104, 9.073], [0.198, 8.904, 12.584], [8.584, 1.635, 9.882], [8.962, 6.721, 6.579], [6.694, 5.486, 16.824], [8.94, 5.704, 7.859], [10.147, 10.12, 5.543], [1.764, 7.291, 10.899], [7.987, 1.631, 8.374], [7.657, 6.452, 5.608], [0.04, 3.918, 9.016], [5.44, 9.821, 7.506], [5.764, 9.775, 5.898], [8.961, 4.293, 8.655], [4.675, 1.507, 12.436], [6.748, 8.827, 11.368], [1.589, 0.788, 9.781], [3.611, 1.467, 5.98], [2.461, 5.691, 5.467], [7.309, 4.983, 15.325], [8.666, 0.412, 7.578], [8.642, 1.844, 11.506], [1.766, 6.825, 7.714], [1.077, 9.85, 9.315], [6.324, 6.992, 7.652], [7.988, 4.433, 9.943], [6.078, 6.31, 12.997], [6.371, 1.542, 8.447], [6.106, 6.777, 6.047], [2.22, 4.079, 12.288], [8.414, 3.063, 7.725], [5.112, 5.533, 5.644], [1.923, 8.595, 9.942], [1.471, 6.856, 6.105], [6.44, 10.391, 11.327], [10.101, 9.569, 9.974], [4.819, 0.511, 5.303], [2.694, 7.46, 12.189], [8.879, 8.308, 6.984], [5.576, 5.633, 9.787], [3.632, 4.993, 7.69], [3.628, 3.132, 5.657], [0.329, 6.63, 11.125], [3.558, 3.007, 14.426], [9.628, 9.486, 11.523], [6.539, 3.64, 14.901], [1.202, 9.896, 6.05], [1.726, 8.403, 5.57], [6.472, 4.493, 10.567], [1.096, 9.805, 7.654], [4.09, 7.516, 8.733], [7.354, 10.024, 5.571], [9.665, 2.98, 11.986], [2.266, 5.404, 14.596], [2.321, 3.937, 13.906], [10.402, 6.494, 5.837], [3.83, 8.871, 22.235], [9.087, 8.866, 22.247], [4.977, 0.118, 22.669], [5.152, 0.185, 17.339], [9.094, 3.618, 18.104], [0.051, 1.866, 20.85], [1.481, 7.253, 18.908], [5.302, 5.37, 20.85], [4.973, 3.621, 22.664], [3.895, 5.779, 17.709], [3.826, 5.368, 22.234], [7.833, 1.866, 20.664], [8.289, 0.139, 15.813], [1.168, 0.118, 21.132], [0.944, 3.179, 14.454], [2.476, 8.977, 18.55], [9.296, 1.824, 15.986], [7.944, 5.319, 18.512], [0.054, 8.868, 20.852], [7.828, 5.37, 20.663], [1.13, 0.338, 14.017], [1.445, 2.31, 16.877], [4.307, 1.926, 18.099], [1.163, 7.117, 21.128], [5.725, 1.949, 14.124], [2.398, 1.765, 18.505], [4.399, 8.711, 18.18], [2.537, 0.123, 22.607], [7.894, 8.806, 18.521], [10.23, 7.112, 22.662], [2.099, 5.398, 18.378], [4.973, 7.118, 22.665], [6.772, 1.52, 16.982], [2.946, -0.011, 17.202], [7.791, 0.118, 22.625], [3.088, 7.086, 14.125], [3.828, 1.868, 22.237], [6.486, 0.079, 19.078], [2.576, 5.365, 20.645], [8.931, 7.074, 18.058], [1.164, 3.616, 21.13], [2.582, 8.879, 20.647], [4.732, 0.766, 15.423], [5.308, 8.871, 20.855], [7.972, 1.881, 18.488], [6.982, 6.236, 14.349], [2.533, 3.619, 22.603], [9.085, 1.864, 22.246], [0.048, 5.365, 20.846], [6.547, 7.078, 18.984], [7.788, 7.119, 22.62], [6.418, 3.619, 21.146], [10.23, 3.615, 22.664], [4.441, 7.602, 15.506], [2.58, 1.866, 20.646], [8.877, 0.005, 18.029], [2.534, 7.12, 22.597], [6.787, 9.118, 16.85], [5.254, 7.113, 17.184], [8.905, 4.89, 15.599], [9.082, 5.364, 22.246], [9.653, 9.393, 15.053], [7.787, 3.617, 22.62], [7.837, 8.876, 20.664], [10.359, 3.492, 16.222], [10.234, 0.115, 22.667], [1.374, 0.072, 19.094], [6.422, 0.119, 21.149], [9.315, 0.486, 12.103], [5.307, 1.868, 20.856], [6.418, 7.119, 21.147], [1.62, 3.589, 19.091], [0.772, 5.204, 16.984], [0.758, 2.162, 8.871], [8.318, 8.574, 11.586], [2.545, 1.24, 15.297], [5.504, 3.29, 17.553], [1.589, 8.322, 14.778], [7.168, 0.639, 14.343], [7.129, 2.09, 12.056], [3.611, 5.25, 11.634], [0.031, 1.794, 13.368], [6.707, 3.61, 19.014], [0.427, 4.524, 11.12], [9.983, 6.52, 16.407], [3.035, 0.94, 10.948]]}, "run_times": ["melt and quench of 2 cells with the learned potential PET-MAD, 64 runs (158 atoms): 1,985 to 5,179 s each on 4 vCPUs (AMD EPYC, Intel Xeon).", "r²SCAN relaxation, 127 runs (158 atoms): 90 to 595 s each on 16 vCPUs (AMD EPYC, Intel Xeon).", "HSE06 single point, 4 runs (158 atoms): 403 to 1,016 s each on 16 vCPUs (AMD EPYC, Intel Xeon)."]}